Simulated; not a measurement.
{"formula": "Nd2MgIrO6", "space_group": "P2_1/c", "property": "dielectric response", "method": {"name": "r²SCAN finite displacements for the vibrations and the Born charges, by forces and Berry phases, and HSE06 perturbation theory for the electronic permittivity, at 0 K, in its magnetic order", "program": "our DFT code", "known_error": "In our tests of this method on magnetic insulators in which HSE06 gave a value, most of them with a U, the electronic permittivity was typically 5% from the measured one (12 crystals, whose mean errors reached 10%), and the static one typically 7% (15, many measured at room temperature, whose mean errors reached 21%), but no tested crystal had 4f in the core or had a moment on a 4d or 5d metal."}, "notes": ["Perturbation theory here doesn't take r²SCAN with spin, so the electronic permittivity is HSE06's, on the same structure.", "The indices and the reflectance, at normal incidence, hold well below the gap and above the vibrations, and the polarisability is by Clausius and Mossotti's relation. A single permittivity is a mean over directions, and the single index and the reflectance follow from the mean electronic permittivity. The principal indices are listed lowest first, and the birefringence is their spread.", "Tensors have x along a and y in the plane of a and b, and a Born tensor is that of the atom at its site's listed position, with a row for each direction of the field. An element's sites are numbered in the structure's order.", "The listed frequencies are harmonic, at Γ and transverse, with each degenerate set given once. Stability away from Γ wasn't calculated.", "The values leave out spin–orbit coupling.", "The remaining notes are on the crystal's structure and ground state.", "Nd is calculated as trivalent, with its 4f electrons held in the core, so their moment and levels are left out. Its PAW file is pslibrary's, regenerated with an added f projector that was set by agreement with VASP.", "The ground state's values with spin–orbit coupling are our DFT code's without it, plus the changes that VASP finds in r²SCAN, since our DFT code can't add it with our PAW files that hold 4f electrons in the core.", "The magnetic orders were compared without spin–orbit coupling, which is strong on Ir, and can change which is lowest.", "r²SCAN can choose the wrong magnetic order, or give one to a crystal that really has none."], "caution": "Some of these results are doubtful; see the notes after them.", "values": {"static_permittivity": 16.2, "electronic_permittivity": 4.8, "ionic_permittivity": 11.4, "refractive_index": 2.19, "principal_refractive_indices": [2.152, 2.203, 2.219], "birefringence": 0.067, "reflectance_below_the_gap": 0.139, "electronic_polarisability_Å3_per_formula_unit": 16.2, "static_permittivity_tensor": [[16.0, 0, 0.3], [0, 15.8, 0], [0.3, 0, 16.7]], "electronic_permittivity_tensor": [[4.64, 0, -0.04], [0, 4.85, 0], [-0.04, 0, 4.92]], "born_charges_e": [{"site": "Nd", "mean": 4.13, "tensor": [[4.15, 0.04, -0.27], [-0.43, 4.22, 0.28], [0.1, 0.35, 4.01]]}, {"site": "Mg", "mean": 2.57, "tensor": [[2.42, -0.09, 0.32], [0.39, 2.61, 0.11], [-0.23, 0.01, 2.69]]}, {"site": "Ir", "mean": 3.2, "tensor": [[2.36, -1.27, 0.5], [-1.46, 3.37, 0.71], [0.11, 0.68, 3.88]]}, {"site": "O1", "mean": -2.38, "tensor": [[-2.13, -0.14, -0.48], [-0.19, -2.0, -0.12], [-0.45, 0.23, -3.0]]}, {"site": "O2", "mean": -2.19, "tensor": [[-2.44, 0.25, -0.08], [0.08, -2.14, 0.05], [0.31, 0.01, -1.99]]}, {"site": "O3", "mean": -2.44, "tensor": [[-1.97, -0.66, 0.42], [-0.58, -3.06, 0.35], [0.1, 0.6, -2.3]]}], "infrared_active_frequencies_cm-1": [81, 118, 123, 142, 145, 147, 154, 158, 168, 276, 295, 302, 308, 313, 318, 333, 334, 354, 354, 380, 389, 400, 409, 429, 429, 457, 479, 554, 560, 570, 571, 595, 614], "permittivity_that_each_adds": [0.02, 0.08, 0.17, 0.22, 1.22, 1.44, 0.07, 1.11, 1.1, 0.03, 0.55, 0.54, 0.0, 0.39, 0.17, 0.17, 0.27, 0.36, 0.04, 0.89, 0.0, 0.19, 0.5, 0.04, 0.68, 0.01, 0.01, 0.02, 0.42, 0.0, 0.25, 0.39, 0.02], "other_optical_frequencies_cm-1": [97, 100, 138, 141, 147, 160, 225, 238, 261, 271, 297, 330, 351, 378, 395, 409, 411, 455, 564, 579, 593, 609, 664, 693], "highest_polar_longitudinal_frequency_cm-1": 709}, "structure": {"cell": {"a": 5.465, "b": 5.721, "c": 9.516, "beta": 125.29}, "sites": [["Nd", "4e", 0.2665, 0.0611, 0.7483], ["Mg", "2a", 0, 0, 0], ["Ir", "2d", 0.5, 0, 0.5], ["O", "4e", 0.1592, 0.0251, 0.2527], ["O", "4e", 0.2504, 0.7052, 0.0511], ["O", "4e", 0.3548, 0.2088, 0.0485]], "relaxed_in": "r²SCAN", "starting_structure": "a calculated one from the Materials Project"}, "ground_state": {"method": "r²SCAN", "program": "our DFT code", "energy_above_hull_meV_per_atom": 0, "magnetic_order_without_4f_moments": "antiferromagnetic", "kind_of_order_is_decided_in_this_method": false}, "notes_on_the_results": {"notes": ["Of the 11.4 that the ions add to the mean permittivity, 1.44 comes from the vibration at 147 cm⁻¹ (kinetic energy 54% Nd and 35% Ir), 1.22 from that at 145 cm⁻¹ (48% Ir and 41% Nd) and 1.11 from that at 158 cm⁻¹ (53% Nd, 28% Ir and 14% O). The lowest vibration that adds 0.1 or more is at 123 cm⁻¹ (49% Ir and 41% Nd), and adds 0.17. The polar vibrations' mean frequency, weighted by what each adds and taken over inverse squares, is 202 cm⁻¹.", "The lowest optical vibration's kinetic energy is 71% Nd and 19% Ir, and the highest one's 100% O.", "Where the gap without exact exchange is narrow or closed, as it is here, HSE06's electronic permittivity can be far off.", "The structure's symmetry forbids piezoelectricity.", "For comparison, the crystal was relaxed again and calculated wholly in PBEsol, with a U of 2.5 eV on Ir. Its volume there is 1.0% smaller. Its gap on the k-mesh is then 0.59 eV. That gives a mean electronic permittivity of 7.10 and a static one of 18.3, with the lowest vibration at 80 cm⁻¹. That relaxation, and any run in PBEsol with phonons or Berry phases, count in this record's times, but not in its values.", "The remaining notes are on the crystal's structure and ground state.", "The magnetic order is undecided, since the lowest states are too close to rank with confidence.", "The gap depends on the order: in r²SCAN and on the same k-points, another state, with a net moment of 1.0 μB per formula unit, has a gap that is 0.16 eV narrower.", "The ground state's band edges weren't searched for again with spin–orbit coupling, so its gap with that may be too wide.", "Without a U, the gap in r²SCAN of a compound with moments on an open d shell can be several times too narrow.", "Spin–orbit coupling takes the ground state's largest spin moment from 0.45 to 0.27 μB, as VASP has it in r²SCAN."]}, "run_times": {"this_property": ["Our DFT code, r²SCAN finite-difference Γ-point phonons with their ground state (40 atoms, 80 k-points, spin-polarised): 3.2 h on 16 vCPUs (Intel Xeon).", "Our DFT code, r²SCAN single point with Berry-phase polarisation, 31 runs (40 atoms, 112 k-points, spin-polarised): 79 s to 5.4 min each on 16 vCPUs, summing to 1.9 h.", "Our DFT code, HSE06 single point (40 atoms, 16 k-points, spin-polarised): 31 min on 16 vCPUs (Intel Xeon).", "Our DFT code, HSE06 DFPT permittivity and Born charges with their ground state (40 atoms, 16 k-points, spin-polarised): 2.0 h on 32 vCPUs (Intel Xeon).", "Our DFT code, PBEsol+U single point, 4 runs (40 atoms, spin-polarised): from 19 s (24 k-points) to 47 s (96 k-points) on 16 vCPUs (AMD EPYC), summing to 2.2 min.", "Our DFT code, PBEsol+U search for the lowest filling of the orbitals (40 atoms, 9 k-points, spin-polarised, light settings): 3.5 min on 4 vCPUs (AMD EPYC).", "Our DFT code, PBEsol+U relaxation (40 atoms, 45 k-points, spin-polarised, 7 steps): 2.0 min on 16 vCPUs (AMD EPYC).", "Our DFT code, PBEsol+U single point with band energies, 3 runs (40 atoms, 96 k-points, spin-polarised): from 46 s (bands at 8 k-points) to 2.1 min (bands at 115 k-points) on 16 vCPUs (AMD EPYC), summing to 3.6 min.", "Our DFT code, PBEsol+U DFPT Γ-point phonons, permittivity and Born charges with their ground state (40 atoms, 96 k-points, 384-point k-mesh for the field's response in a reduced basis, spin-polarised): 3.8 h on 32 vCPUs (Intel Xeon).", "Together these used 277 vCPU-hours."]}}